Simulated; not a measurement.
{"formula": "Tl2HfF6", "space_group": "P-3m1", "property": "Bader charges", "method": {"name": "r²SCAN, with Bader's analysis of the density", "program": "our DFT code", "known_error": "In our tests on over 100 crystals, our DFT code's and VASP's mean charges of an element differed by 0.01 e in the median, and by about 0.3 e at most, in perchlorates, where our DFT code's match a calculation with all the electrons."}, "notes": ["A Bader charge is not an oxidation state: in a salt it's usually smaller, and in an alloy it also counts how the atoms share the space.", "Our own script averages the atoms' charges, and gives any maximum of the density on a bond between two like atoms of a non-metal or metalloid to those atoms.", "The values leave out spin–orbit coupling.", "The remaining notes are on the crystal's structure and ground state.", "The gap of a halide in r²SCAN is typically 25 to 35% too narrow, by our tests.", "With spin–orbit coupling a gap in r²SCAN is usually too narrow, so it needn't be nearer the real one than the gap without."], "caution": "The crystal's structure or ground state is in some doubt; see the notes after the results.", "values": {"mean_charges_e": {"Tl": 0.91, "Hf": 2.89, "F": -0.78}, "mean_basin_volumes_Å3": {"Tl": 27.6, "Hf": 9.7, "F": 15.0}}, "structure": {"cell": {"a": 6.101, "c": 4.807}, "sites": [["Tl", "2d", "1/3", "2/3", 0.3332], ["Hf", "1a", 0, 0, 0], ["F", "6i", 0.1575, 0.8425, 0.7674]], "relaxed_in": "r²SCAN", "starting_structure": "a calculated one, made by putting other elements into a structure from the Materials Project or the Crystallography Open Database and relaxing it with the learned potential PET-OMat"}, "ground_state": {"method": "r²SCAN", "program": "our DFT code", "energy_above_hull_meV_per_atom": 10, "magnetic_order": "none"}, "notes_on_the_results": {"notes": ["The remaining notes are on the crystal's structure and ground state.", "The crystal lies 10 meV per atom above another structure of this formula, one built by analogy with a form of K₂HfF₆, in space group C2/c."]}, "run_times": {"this_property": ["Our DFT code, r²SCAN single point with Bader charges (9 atoms, 252 k-points): 14 s on 4 vCPUs (Intel Xeon)."]}}